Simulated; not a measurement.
{"formula": "Mn3PSe8", "space_group": "R-3m", "property": "magnetocrystalline anisotropy and orbital moments", "method": {"name": "r²SCAN with spin–orbit coupling, in the projected form, by second variation, without the spins' canting", "program": "dft", "known_error": "On insulators with first-row d³ or high-spin d⁵ ions in our tests, it missed the measured anisotropy by up to 0.35 meV per magnetic atom. On eight of those in the DFT code, second variation missed by up to 0.13 meV, which was half of that crystal's measured value, and gave the wrong sign for one with a tiny anisotropy. r²SCAN has no unique form for spins that can tilt. On 60 random magnets with small cells, in the DFT code but with older PAW data and coarser k-meshes, the spin–orbit part in its multicollinear form, which we trust less, differed from the projected form's by a median of 21%, and had the other sign for 6."}, "notes": ["The anisotropy is for 0 K, and includes the dipolar energy. We haven't tested the orbital moments against measurements.", "An element's sites are numbered as they come in the structure.", "The remaining notes are on the crystal's structure and ground state.", "r²SCAN+rVV10 can choose the wrong magnetic order, or give one to a crystal that really has none."], "caution": "Some of these results are doubtful; see the notes after them.", "structure": {"cell": {"a": 7.059, "c": 17.889}, "sites": [["Mn", "9d", 0.5, 0, 0.5], ["P", "3b", 0, 0, 0.5], ["Se", "6c", 0, 0, 0.2451], ["Se", "18h", 0.1665, 0.8335, 0.0894]], "relaxed_in": "r²SCAN+rVV10", "starting_structure": "a guess, made by putting other elements into another crystal's structure, and relaxing or resizing it with learned potentials"}, "values": {"anisotropy_constant_MJ_per_m3": -0.42, "anisotropy_energy_meV_per_magnetic_atom": -0.23, "easy_plane_at_right_angles_to": "c", "direction_is_clear_of_the_known_error": false, "orbital_moments_μB": {"spins along c": {"Mn": 0.031, "Se1": 0.01, "Se2": 0.007}, "spins along a": {"Mn": 0.028, "Se1": 0.012, "Se2": 0.009}}}, "ground_state": {"method": "r²SCAN+rVV10", "program": "dft", "energy_above_hull_meV_per_atom": 34, "magnetic_order": "antiferromagnetic"}, "notes_on_the_results": {"notes": ["In the calculated order, spins are parallel out to 6.11 Å, and opposed in all of the Mn–Mn pairs at 6.30 Å and in none at 7.06 Å. The real crystal's pattern can be another.", "Spin–orbit coupling is added to the collinear state by second variation. In r²SCAN the spin moments within atomic spheres are Mn ±3.08, P ±0.05, Se1 ±0.12, Se2 ±0.13 μB.", "The spins come out lying in the plane at right angles to c. Along c they cost 0.227 meV per magnetic atom more, so K = −0.42 MJ/m³, to within about 0.04 from the k-points and their smearing. In our tests on insulators semilocal functionals have missed by as much as this K, so which direction is easiest is in some doubt.", "In meV per magnetic atom, the energy along a less that along c is made of −0.167 from spin–orbit coupling in second variation and −0.060 from the dipolar fields between the atoms (without a sample's shape). Half the change in each element's spin–orbit energy is Mn +0.030, P +0.000, Se −0.172. That splits what two elements cause together equally between them, and would add up to the first part if second order were exact.", "Orbital moments are means over a site's atoms, projected on orthogonalised (Löwdin) atomic orbitals, in second variation, and positive where parallel to the atom's spin.", "The dipolar part is summed over the spin density of the run without spin–orbit coupling. It leaves out each atom's field on itself, taking an atom to be all the points that lie nearest to it.", "In its projected form, r²SCAN sees the spin density only along the direction that is being tested, so a tilt of the spins away from that direction has no exchange field. Symmetry lets the spins cant when they lie along some of these directions. The projected form leaves out the energy of that canting, which can exceed the whole anisotropy, and reverse its sign. Second variation in the multicollinear form, which includes canting but can also give an ion a false anisotropy, above all one of spin ½, would make the whole energy along a less that along c −0.174 meV per magnetic atom, in place of −0.227.", "The finest k-mesh has 864 points, with a smearing of 0.1 eV. The directions are compared by their free energies at that smearing. Summing the second variation by tetrahedra, which have no smearing but converge more slowly with the k-mesh, would make the whole energy along a less that along c −0.265 meV per magnetic atom, in place of −0.227. The PAW data and the cutoff, of 528 eV, are the defaults of the DFT code.", "The remaining notes are on the crystal's structure and ground state.", "Calculated moments can open a gap as narrow as this crystal's in one that is really a metal, as r²SCAN's do in TaSe₂, though a real gap may also be wider."]}, "run_times": {"this_property": ["r²SCAN single point (24 atoms, 108 k-points, spin-polarised): 22 s on 8 vCPUs (Intel Xeon).", "NumPy and SciPy, dipolar sum over the spin density: 9 s on 8 vCPUs (Intel Xeon).", "r²SCAN single point with force-theorem magnetic anisotropy, continued from the converged state, 2 runs (24 atoms, 108 k-points, 864-point k-mesh for the non-self-consistent bands, spin-polarised): 6.0 to 7.4 min each on 8 vCPUs (Intel Xeon).", "Together these used 1.9 vCPU-hours."]}}